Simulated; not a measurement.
{"formula": "Sr2TiIrO6", "space_group": "C2/m", "property": "relaxed structure and formation energy", "method": {"name": "r²SCAN", "program": "Our DFT code, and our DFT code for spin–orbit coupling, in r²SCAN's locally collinear form", "known_error": "On oxides and halides in our tests, it missed measured formation enthalpies by 0.07 eV per atom and volumes by 1% on average. Its competing phases and elements may have used any of our builds. Put on one zero, their energies agreed within 0.13 meV per atom in nine of ten, but about one magnetic run in fifty ended in another state."}, "notes": ["The values with spin–orbit coupling rest on a further run, with no atom moved and the spins started along c. All the others leave it out. In our tests on six compounds, our DFT code and VASP differed by 0.01 eV per atom on average in the coupling's effect on the formation energy.", "The hull is built from a list of measured and predicted phases of these elements, in the same method. Most of those were relaxed by a learned potential and then loosely by DFT, which in a few left the potential's cell as it was.", "In our tests the cohesive energies of 22 transition metals missed by 0.4 eV per atom on average, and a compound carries its elements' errors in proportion.", "The states at the Fermi level are averaged over about 0.1 eV.", "A label such as O1 counts that element's sites, in the structure's order.", "Our list of phases has no other structure of this formula, so none was compared.", "Without a U, r²SCAN can turn an insulating oxide or halide with moments into a metal.", "The magnetic orders were compared without spin–orbit coupling, which is strong on Ir, and can change which is lowest.", "r²SCAN can give a metal moments that are too large, or that the real one lacks, and can choose the wrong order."], "values": {"formation_energy_eV_per_atom": -2.658, "energy_above_hull_meV_per_atom": 0, "cohesive_energy_eV_per_atom": 5.9, "band_gap_eV": 0.0, "states_at_fermi_level_per_eV_per_atom": 0.28, "unenhanced_sommerfeld_coefficient_mJ_per_K2_per_mol_of_atoms": 0.66, "density_g_per_cm3": 7.04, "volume_Å3_per_atom": 12.06, "magnetic_order": "ferromagnetic", "kind_of_order_is_decided_in_this_method": true, "net_moment_μB_per_formula_unit": 1.0, "formation_energy_with_spin_orbit_eV_per_atom": -2.673, "band_gap_with_spin_orbit_eV": 0.0, "dimensions_of_bonding": 3, "is_polar": false, "nearest_neighbours_Å": {"Ti–O": 1.95, "Ir–O": 1.99, "Sr–O": 2.6}, "neighbours": {"Sr": "12 O at 2.60 to 2.96 Å [SrO₁₂ cuboctahedron]", "Ti": "6 O at 1.95 Å [TiO₆ octahedron]", "Ir": "6 O at 1.99 Å [IrO₆ octahedron]", "O1": "1 Ti at 1.95 Å, 1 Ir at 1.99 Å (Ti–O–Ir 169°) and 4 Sr (1 at 2.60, 2 at 2.78 and 1 at 2.96 Å)", "O2": "1 Ti at 1.95 Å, 1 Ir at 1.99 Å (Ti–O–Ir 172°) and 4 Sr (2 at 2.68 and 2 at 2.87 Å)"}, "shortest_distances_of_other_pairs_Å": {"Sr–Ir": 3.39, "Sr–Ti": 3.39, "Sr–Sr": 3.91, "Ti–Ir": 3.91}, "lowest_mixture_of_other_formulas": [{"formula": "Sr4Ti3IrO12", "space_group": "P4/m", "share_of_atoms": 0.667, "formation_energy_eV_per_atom": -3.056, "structure_is_from": "OQMD"}, {"formula": "SrIrO3", "space_group": "Cmcm", "share_of_atoms": 0.333, "formation_energy_eV_per_atom": -1.845, "structure_is_by_analogy": true}], "energy_above_that_mixture_meV_per_atom": -5}, "structure": {"cell": {"a": 9.602, "b": 5.538, "c": 5.563, "beta": 125.4}, "sites": [["Sr", "4i", 0.2498, 0, 0.7505], ["Ti", "2a", 0, 0, 0], ["Ir", "2d", 0, 0.5, 0.5], ["O", "4i", 0.2474, 0, 0.2802], ["O", "8j", 0.0167, 0.2477, 0.7695]], "relaxed_in": "r²SCAN", "before_relaxation": {"source": "a calculated one, made by putting other elements into a structure from the Materials Project or the Crystallography Open Database and relaxing it with the learned potential PET-OMat", "space_group": "P-1", "cell": {"a": 5.584, "b": 5.585, "c": 5.588, "alpha": 60.45, "beta": 60.17, "gamma": 60.27}, "sites": [["Sr", "2i", 0.25, 0.2514, 0.2492], ["Ti", "1a", 0, 0, 0], ["Ir", "1h", 0.5, 0.5, 0.5], ["O", "2i", 0.2189, 0.2763, 0.7691], ["O", "2i", 0.2497, 0.7943, 0.7109], ["O", "2i", 0.2742, 0.739, 0.2211]]}}, "notes_on_the_results": {"notes": ["DFT reaches this structure both by itself and after a learned potential has taken the relaxation's first steps. No distortion of lower symmetry was looked for, except any that an order of spins or orbitals brings, so the crystal may be unstable against one.", "The crystal's relaxation began in space group P-1 with 10 atoms in the primitive cell, and ended within 0.03 Å of the higher symmetry of space group C2/m.", "Through its 12 O, Sr shares faces with 6 Sr, 4 Ti and 4 Ir, and corners with 12 Sr. Through its 6 O, Ti shares faces with 8 Sr, and corners with 6 Ir. Through its 6 O, Ir shares faces with 8 Sr, and corners with 6 Ti.", "The formation energy is relative to fcc Sr (ferromagnetic in r²SCAN, unlike the real metal; the moments lower that metal by about 8 meV per Sr atom), ω-Ti (lower in r²SCAN than its usual form), fcc Ir and O₂ molecules.", "Its electrons could fill whole bands, but these overlap the next by at least 1.68 eV.", "Its states at the Fermi level have no value with spin–orbit coupling, since the ground state and the further runs with it and without it don't all have the same net moment, which may or may not be the coupling's doing.", "Spin–orbit coupling takes its largest spin moment from 0.45 to 0.04 μB.", "The run with the coupling was started afresh, and also from larger moments. The starts ended within 0.1 meV per atom of each other, and the first is given.", "With spin–orbit coupling, Ir's spin density can point many ways within each atom, and r²SCAN has no unique form for that. The run with it takes the locally collinear form, which follows the spin's direction at each point. The gap and Ir's spin can depend strongly on that choice, and on the code. The projected form, which is our DFT code's default and takes only the spin along one axis, tends to give narrower gaps, and the multicollinear form wider ones. None is known to be the most accurate. We haven't tested this form's energies or densities of states against another code."]}, "run_times": {"relaxation_and_ground_state": ["Our DFT code, r²SCAN single point, 3 runs (10 atoms): from 9 s (6×6×6 k-mesh, light settings) to 15 s (4×4×4 k-mesh, spin-polarised) on 4 vCPUs (AMD EPYC), summing to 36 s.", "Our DFT code, r²SCAN single point, 11 runs (spin-polarised, light settings): from 10 s (10 atoms, 6×6×6 k-mesh) to 34 s (40 atoms, 70 k-points) on 16 vCPUs (AMD EPYC), summing to 2.8 min.", "Our DFT code, r²SCAN relaxation, 11 runs: from 15 s (10 atoms, 5×5×5 k-mesh, spin-polarised, 7 steps) to 5.1 min (40 atoms, 84 k-points, spin-polarised, 13 steps) on 16 vCPUs (AMD EPYC), summing to 17 min.", "Our DFT code, r²SCAN single point with band energies, 2 runs (10 atoms, 960 k-points, spin-polarised): 36 s (bands at 58 k-points) and 47 s (bands at 868 k-points) on 16 vCPUs (AMD EPYC).", "Our DFT code, r²SCAN single point (10 atoms, 6×6×6 k-mesh, with the density of states on a finer mesh, spin-polarised): 5.1 min on 4 vCPUs (Intel Xeon).", "Our DFT code, r²SCAN+SOC single point, 2 runs (10 atoms, 6×6×6 k-mesh, with the density of states on a finer mesh): 59 to 76 min each on 4 vCPUs (Intel Xeon).", "Together these used 15 vCPU-hours."]}}